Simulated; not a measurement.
{"formula": "Y3CuSiSe7", "space_group": "P6_3", "property": "infrared spectrum", "method": {"name": "r²SCAN, from the harmonic vibrations at Γ and the Born charges", "program": "dft", "known_error": "In our tests of r²SCAN on 200 measured infrared and Raman lines of 41 crystals, half of the frequencies were within 1.6% and nine in ten within 7%, soft ones worst, but no intensity was compared with a measurement."}, "notes": ["By symmetry, the optical modes are 12E2, seen in Raman spectra alone; 11A + 11E1, seen in both Raman and infrared spectra; and 12B, seen in neither.", "Only a few kinds of bond are examined in naming a mode's motion, so it may also stretch others.", "The lines are at their harmonic, transverse frequencies. Stability away from Γ wasn't calculated. Intensities are areas, averaged over directions and for a mole of the formula as it's written. A relative one has the largest as 100, and is null where symmetry forbids the line. Brackets give the direction of the field that is absorbed. Only the main shares of the kinetic energy are given.", "The remaining notes are on the crystal's structure and ground state.", "r²SCAN puts Cu's and Ag's filled d levels too high, so such a compound's gap is typically 0.6 to 1.1 eV too narrow, and can close."], "values": {"infrared_active_lines": 22, "strongest_line_cm-1": 176, "its_intensity_km_per_mol": 1296, "total_intensity_km_per_mol": 3685, "highest_polar_longitudinal_frequency_cm-1": 450, "lines": [{"frequency_cm-1": 45, "symmetry": "A (∥ c)", "relative_intensity": 0, "raman_active": true, "kinetic_energy": "Y 49%, Se 46%"}, {"frequency_cm-1": 67, "symmetry": "B", "relative_intensity": null, "raman_active": false, "kinetic_energy": "Cu 98%"}, {"frequency_cm-1": 68, "symmetry": "A (∥ c)", "relative_intensity": 2, "raman_active": true, "kinetic_energy": "Cu 65%, Se 22%"}, {"frequency_cm-1": 71, "symmetry": "E2", "relative_intensity": null, "raman_active": true, "kinetic_energy": "Se 62%, Y 27%"}, {"frequency_cm-1": 78, "symmetry": "E1 (⊥ c)", "relative_intensity": 1, "raman_active": true, "kinetic_energy": "Se 50%, Y 49%"}, {"frequency_cm-1": 82, "symmetry": "E2", "relative_intensity": null, "raman_active": true, "kinetic_energy": "Y 44%, Se 39%, Cu 17%"}, {"frequency_cm-1": 84, "symmetry": "B", "relative_intensity": null, "raman_active": false, "kinetic_energy": "Se 56%, Y 37%"}, {"frequency_cm-1": 89, "symmetry": "B", "relative_intensity": null, "raman_active": false, "kinetic_energy": "Y 67%, Se 33%"}, {"frequency_cm-1": 91, "symmetry": "E1 (⊥ c)", "relative_intensity": 0, "raman_active": true, "kinetic_energy": "Se 65%, Cu 23%"}, {"frequency_cm-1": 94, "symmetry": "E2", "relative_intensity": null, "raman_active": true, "kinetic_energy": "Se 47%, Y 39%"}, {"frequency_cm-1": 102, "symmetry": "A (∥ c)", "relative_intensity": 0, "raman_active": true, "kinetic_energy": "Se 72%, Cu 18%"}, {"frequency_cm-1": 102, "symmetry": "E1 (⊥ c)", "relative_intensity": 12, "raman_active": true, "kinetic_energy": "Se 59%, Y 30%"}, {"frequency_cm-1": 102, "symmetry": "E2", "relative_intensity": null, "raman_active": true, "kinetic_energy": "Se 67%, Y 32%"}, {"frequency_cm-1": 108, "symmetry": "E1 (⊥ c)", "relative_intensity": 10, "raman_active": true, "kinetic_energy": "Se 65%, Y 31%"}, {"frequency_cm-1": 116, "symmetry": "E2", "relative_intensity": null, "raman_active": true, "kinetic_energy": "Se 58%, Y 31%"}, {"frequency_cm-1": 126, "symmetry": "E2", "relative_intensity": null, "raman_active": true, "kinetic_energy": "Se 72%, Y 27%"}, {"frequency_cm-1": 127, "symmetry": "B", "relative_intensity": null, "raman_active": false, "kinetic_energy": "Se 85%"}, {"frequency_cm-1": 129, "symmetry": "E1 (⊥ c)", "relative_intensity": 5, "raman_active": true, "kinetic_energy": "Se 64%, Y 33%"}, {"frequency_cm-1": 132, "symmetry": "B", "relative_intensity": null, "raman_active": false, "kinetic_energy": "Y 57%, Se 42%"}, {"frequency_cm-1": 133, "symmetry": "A (∥ c)", "relative_intensity": 49, "raman_active": true, "kinetic_energy": "Y 60%, Se 33%"}, {"frequency_cm-1": 136, "symmetry": "E1 (⊥ c)", "relative_intensity": 2, "raman_active": true, "kinetic_energy": "Se 64%, Y 33%"}, {"frequency_cm-1": 138, "symmetry": "E2", "relative_intensity": null, "raman_active": true, "kinetic_energy": "Se 85%"}, {"frequency_cm-1": 142, "symmetry": "A (∥ c)", "relative_intensity": 0, "raman_active": true, "kinetic_energy": "Se 94%"}, {"frequency_cm-1": 147, "symmetry": "B", "relative_intensity": null, "raman_active": false, "kinetic_energy": "Se 66%, Y 31%"}, {"frequency_cm-1": 154, "symmetry": "E1 (⊥ c)", "relative_intensity": 6, "raman_active": true, "kinetic_energy": "Se 61%, Y 37%"}, {"frequency_cm-1": 154, "symmetry": "E2", "relative_intensity": null, "raman_active": true, "kinetic_energy": "Se 53%, Y 44%"}, {"frequency_cm-1": 160, "symmetry": "B", "relative_intensity": null, "raman_active": false, "kinetic_energy": "Se 58%, Y 41%"}, {"frequency_cm-1": 164, "symmetry": "A (∥ c)", "relative_intensity": 1, "raman_active": true, "kinetic_energy": "Se 61%, Y 39%"}, {"frequency_cm-1": 167, "symmetry": "E2", "relative_intensity": null, "raman_active": true, "kinetic_energy": "Se 80%, Y 16%"}, {"frequency_cm-1": 173, "symmetry": "A (∥ c)", "relative_intensity": 0, "raman_active": true, "kinetic_energy": "Se 54%, Y 40%"}, {"frequency_cm-1": 174, "symmetry": "B", "relative_intensity": null, "raman_active": false, "kinetic_energy": "Se 73%, Y 26%"}, {"frequency_cm-1": 176, "symmetry": "E1 (⊥ c)", "relative_intensity": 100, "raman_active": true, "kinetic_energy": "Se 64%, Y 33%"}, {"frequency_cm-1": 182, "symmetry": "A (∥ c)", "relative_intensity": 2, "raman_active": true, "kinetic_energy": "Se 69%, Y 29%"}, {"frequency_cm-1": 187, "symmetry": "E1 (⊥ c)", "relative_intensity": 8, "raman_active": true, "kinetic_energy": "Se 83%, Y 17%"}, {"frequency_cm-1": 190, "symmetry": "B", "relative_intensity": null, "raman_active": false, "kinetic_energy": "Se 87%"}, {"frequency_cm-1": 191, "symmetry": "E2", "relative_intensity": null, "raman_active": true, "kinetic_energy": "Se 74%, Y 25%"}, {"frequency_cm-1": 192, "symmetry": "B", "relative_intensity": null, "raman_active": false, "kinetic_energy": "Se 86%"}, {"frequency_cm-1": 202, "symmetry": "A (∥ c)", "relative_intensity": 6, "raman_active": true, "kinetic_energy": "Se 73%, Y 27%"}, {"frequency_cm-1": 226, "symmetry": "A (∥ c)", "relative_intensity": 0, "raman_active": true, "kinetic_energy": "Se 99%"}, {"frequency_cm-1": 226, "symmetry": "B", "relative_intensity": null, "raman_active": false, "kinetic_energy": "Se 97%"}, {"frequency_cm-1": 240, "symmetry": "E2", "relative_intensity": null, "raman_active": true, "kinetic_energy": "Cu 53%, Se 45%", "motion": "stretches Cu–Se"}, {"frequency_cm-1": 241, "symmetry": "E1 (⊥ c)", "relative_intensity": 1, "raman_active": true, "kinetic_energy": "Cu 52%, Se 47%", "motion": "stretches Cu–Se"}, {"frequency_cm-1": 402, "symmetry": "E1 (⊥ c)", "relative_intensity": 46, "raman_active": true, "kinetic_energy": "Si 82%, Se 18%", "motion": "stretches Si–Se"}, {"frequency_cm-1": 414, "symmetry": "E2", "relative_intensity": null, "raman_active": true, "kinetic_energy": "Si 81%, Se 18%", "motion": "stretches Si–Se"}, {"frequency_cm-1": 438, "symmetry": "A (∥ c)", "relative_intensity": 31, "raman_active": true, "kinetic_energy": "Si 83%, Se 17%", "motion": "stretches Si–Se"}, {"frequency_cm-1": 446, "symmetry": "B", "relative_intensity": null, "raman_active": false, "kinetic_energy": "Si 84%, Se 15%", "motion": "stretches Si–Se"}]}, "structure": {"cell": {"a": 10.311, "c": 6.033}, "sites": [["Y", "6c", 0.1344, 0.3565, 0], ["Cu", "2a", 0, 0, 0.4474], ["Si", "2b", "1/3", "2/3", 0.5906], ["Se", "2b", "1/3", "2/3", 0.2169], ["Se", "6c", 0.1002, 0.26, 0.4642], ["Se", "6c", 0.1013, 0.5784, 0.7429]], "relaxed_in": "r²SCAN", "starting_structure": "a calculated one from the Materials Project"}, "ground_state": {"method": "r²SCAN", "program": "dft", "energy_above_hull_meV_per_atom": 0, "magnetic_order": "none"}, "notes_on_the_results": {"notes": ["The Born charges, as means over directions and each element's atoms, are 4.04 for Y, 0.30 for Cu, 2.67 for Si and −2.15 for Se. A line's dipole needn't follow from the mean Born charges, since their principal values run from 3.24 to 4.96 for Y and from −2.87 to −1.52 for Se."]}, "run_times": {"this_property": ["r²SCAN DFPT Γ-point phonons, permittivity and Born charges with their ground state (24 atoms, 45 k-points, further k-points of its own for the field's response): 3.4 min on 16 vCPUs (AMD EPYC)."]}}